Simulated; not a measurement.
{"formula": "Sr6Fe5O15", "space_group": "P1", "property": "surface energy and band edges", "of": {"face": "(1 -1 0)", "terminations": ["Sr, with SrO at 0.17 Å beneath it as cut", "2 Sr, with 2 O at 0.23 Å beneath it as cut"]}, "method": {"name": "r²SCAN+U (U = 2.5 eV on Fe) on a slab", "program": "dft"}, "notes": ["The slab's two sides differ, so its energy and stress are their means, and any pair of numbers is in the order of the terminations.", "With a U, the d or f electrons at a face may have several states, and no other was sought.", "The slab is bare and stoichiometric. A learned potential (PET-OMat) chose its cut.", "The remaining notes are on the crystal's structure and ground state.", "In our tests on oxides, the gap in r²SCAN with a U missed measured ones by 0.5 eV on average, and was about as often too wide as too narrow.", "r²SCAN+U can choose the wrong magnetic order, or give one to a crystal that really has none.", "With a U, an order of the d orbitals can distort a crystal far more than it really does."], "caution": "Some of these results are doubtful; see the notes after them.", "values": {"mean_surface_energy_J_per_m2": null, "ionisation_energy_eV": null, "electron_affinity_eV": null}, "structure": {"cell": {"a": 7.008, "b": 7.026, "c": 7.058, "alpha": 87.22, "beta": 86.62, "gamma": 87.08}, "sites": [["Sr", "1a", 0, 0, 0], ["Sr", "1a", 0.1242, 0.5338, 0.8096], ["Sr", "1a", 0.2847, 0.3547, 0.3556], ["Sr", "1a", 0.4597, 0.8497, 0.1742], ["Sr", "1a", 0.6401, 0.7094, 0.6351], ["Sr", "1a", 0.8247, 0.1796, 0.4984], ["Fe", "1a", 0.0437, 0.7521, 0.4067], ["Fe", "1a", 0.2386, 0.9519, 0.5923], ["Fe", "1a", 0.4385, 0.1537, 0.7956], ["Fe", "1a", 0.6428, 0.361, 0.9936], ["Fe", "1a", 0.8445, 0.5603, 0.1982], ["O", "1a", 0.1006, 0.6398, 0.1453], ["O", "1a", 0.1438, 0.0167, 0.3359], ["O", "1a", 0.183, 0.203, 0.7189], ["O", "1a", 0.3071, 0.6959, 0.4956], ["O", "1a", 0.3599, 0.8974, 0.8477], ["O", "1a", 0.3915, 0.2174, 0.0446], ["O", "1a", 0.4941, 0.0746, 0.5397], ["O", "1a", 0.4961, 0.4011, 0.7439], ["O", "1a", 0.5924, 0.4904, 0.2489], ["O", "1a", 0.6911, 0.1109, 0.8583], ["O", "1a", 0.7659, 0.6006, 0.9295], ["O", "1a", 0.789, 0.8125, 0.2848], ["O", "1a", 0.8932, 0.3068, 0.1333], ["O", "1a", 0.9439, 0.5016, 0.4873], ["O", "1a", 0.9796, 0.8632, 0.6603]], "relaxed_in": "r²SCAN+U (U = 2.5 eV on Fe)", "starting_structure": "a guess, made by putting other elements into another crystal's structure, and relaxing or resizing it with learned potentials", "slab": {"atoms": 130, "thickness_A": 24.2, "surface_cell": {"a": 7.06, "b": 10.17, "gamma": 85.7}}}, "ground_state": {"method": "r²SCAN+U", "program": "dft", "energy_above_hull_meV_per_atom": 94, "magnetic_order": "ferrimagnetic", "kind_of_order_is_decided_in_this_method": false}, "notes_on_the_results": {"notes": ["Those differ slightly, which adds to the error of any difference between the runs, and can by itself fail a check.", "As cut, the slab has an electric field inside, from a polar cut or from charge that passes between its sides, and it wasn't relaxed. Another termination of this face needn't have one. Such a field tilts a slab's levels, and makes its energy depend on its thickness. So its figures are unreliable, and none is given as a value.", "The cut breaks 22.3 Sr–O (2.45 to 3.08 Å) bonds per nm², besides 1.4 Sr–O (3.18 Å) contacts, for the two new faces together.", "The remaining notes are on the crystal's structure and ground state.", "The crystal's relaxation began in space group R32 with 26 atoms in the primitive cell, and didn't keep that symmetry.", "The magnetic order is undecided, since the states that were compared may fill their orbitals differently."], "on_the_method": {"known_error": "None applies, since it gives no value."}}, "run_times": {"this_property": ["The learned potential PET-OMat, first guess at the structure, which DFT may not use (26 atoms): 11 s on 4 vCPUs (Intel Xeon).", "The learned potential PET-OMat, screening and relaxations of candidate slabs, 6 runs: from 85 s (at most 96 atoms, 1 face) to 6.7 min (at most 96 atoms, 12 faces) on 16 vCPUs (AMD EPYC), summing to 17 min.", "r²SCAN+U single point, 22 runs (spin-polarised): from 32 s (26 atoms, 80 k-points) to 37 min (104 atoms, 48 k-points, cell with vacuum) on 16 vCPUs, summing to 2.6 h.", "r²SCAN+U single point, with its SCF unconverged, 3 runs (78 atoms, 64 k-points, spin-polarised, cell with vacuum): 71 min to 2.1 h each on 32 vCPUs, summing to 5.0 h.", "r²SCAN+U single point, with its SCF unconverged, 4 runs (78 atoms, 16 k-points, spin-polarised, cell with vacuum): 65 to 92 min each on 16 vCPUs, summing to 4.9 h.", "r²SCAN+U single point, out of memory, 5 runs (78 atoms, spin-polarised, cell with vacuum): from 3 s (16 k-points) to 31 s (64 k-points) on 32 vCPUs, summing to 79 s.", "r²SCAN+U single point, 4 runs (78 atoms, spin-polarised, cell with vacuum): from 66 min (64 k-points) to 4.1 h (16 k-points) on 32 vCPUs (Intel Xeon), summing to 9.5 h.", "r²SCAN+U single point (78 atoms, 16 k-points, spin-polarised, cell with vacuum): 47 min on 16 vCPUs (AMD EPYC).", "r²SCAN+U relaxation in a fixed cell, 5 runs (spin-polarised): from 77 s (26 atoms, 80 k-points, 7 steps) to 23 min (78 atoms, 36 k-points, cell with vacuum, 14 steps) on 16 vCPUs, summing to 47 min.", "r²SCAN+U single point with band energies, 3 runs (spin-polarised): from 18 s (26 atoms, 3×3×3 k-mesh, bands at 1 k-point) to 13 min (78 atoms, 64 k-points, bands at 20 k-points, cell with vacuum) on 16 vCPUs (AMD EPYC), summing to 14 min.", "HSE06 single point with band energies (26 atoms, 3×3×3 k-mesh, bands at 4 k-points, spin-polarised): 2.1 min on 16 vCPUs (AMD EPYC).", "HSE06 single point, with its SCF unconverged (52 atoms, 9 k-points, spin-polarised, cell with vacuum): 6.1 min on 16 vCPUs (AMD EPYC).", "HSE06 single point (52 atoms, 9 k-points, spin-polarised, cell with vacuum): 5.1 h on 16 vCPUs (Intel Xeon).", "Together these used 699 vCPU-hours.", "These runs were for 9 cuts of its faces together."]}}